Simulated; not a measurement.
{"formula": "Ca3Ag2Sn", "space_group": "P4/mmm", "property": "orbital make-up of the electronic states", "method": {"name": "r²SCAN, with Löwdin's projections of the states", "program": "our DFT code", "known_error": "In our tests on 61 crystals, our DFT code and VASP agreed within 0.05 eV on a centre and 1 point on a share nine times in ten, but another choice of orbitals often changes a share by 10 to 60% of itself, and typically moves a centre by 0.1 eV, or by 0.3 for an early metal's d and 0.7 for a metal's p."}, "notes": ["Our DFT code projects the states on free atoms' orbitals, made orthogonal by Löwdin's method, and our own script averages over energy, so counts and shares are approximate.", "A shell's centre is the mean energy of the middle 80% of its filled states, over all its element's atoms, and its marks are the means around their 10% and 90% points. Its count includes its share of the bonds, so a formally empty shell has one too.", "Energies are from the Fermi level, and states are counted down to −12 eV, or −17 for Sn 5s and Sn 5p. A shell may have gaps between its marks, so its centre is a mean and needn't be a level. Weight in a distant band can pull a mark far out, and the centre too.", "Densities of states are of both spins, and are converged to about 5%, except beside narrow peaks and in dips. Those at the Fermi level are averaged over about 0.1 eV, so beside a steep edge they take in its tail.", "The rest of the states lies in shells that aren't named, such as most elements' outer s, or in no orbital, as between the atoms. Most metals' empty p shells aren't projected on, so their neighbours' counts and shares take in part of that weight.", "The empty d shell of Ca is projected on for the shares, and not for the counts.", "The d shell of Ca is wide enough to take in part of the neighbours' states, so its weight at the Fermi level can be too high.", "These states are calculated without spin–orbit coupling, which would split Sn 5p."], "caution": "The crystal's structure or ground state is in some doubt; see the notes after the results.", "structure": {"cell": {"a": 3.684, "c": 11.495}, "sites": [["Ca", "1a", 0, 0, 0], ["Ca", "2g", 0, 0, 0.3224], ["Ag", "2h", 0.5, 0.5, 0.1607], ["Sn", "1d", 0.5, 0.5, 0.5]], "relaxed_in": "r²SCAN", "starting_structure": "a calculated one from the Alexandria database"}, "values": {"filled_shells": {"Ag 4d": {"electrons_per_atom": 9.9, "centre_eV": -4.99, "lower_mark_eV": -5.2, "upper_mark_eV": -4.7}, "Sn 5s": {"electrons_per_atom": 1.8, "centre_eV": -7.09, "lower_mark_eV": -8.4, "upper_mark_eV": -3.5}, "Sn 5p": {"electrons_per_atom": 3.6, "centre_eV": -1.9, "lower_mark_eV": -4.0, "upper_mark_eV": -0.6}}, "states_at_the_fermi_level_per_eV_per_atom": 0.51, "mean_states_per_eV_per_atom_in_ranges_from_the_fermi_level": {"−1.5 to 0 eV": 0.43, "−0.3 to 0 eV": 0.49, "0 to 0.3 eV": 0.51, "0 to 1.5 eV": 0.51}, "shares_at_the_fermi_level_percent": {"Ca 3d": 49, "Sn 5p": 13, "Ag 4d": 2, "Sn 5s": 1, "the rest": 36}, "states_at_the_fermi_level_per_eV_per_atom_of_its_element": {"Ca 3d": 0.49, "Ag 4d": 0.023, "Sn 5s": 0.031, "Sn 5p": 0.39}}, "ground_state": {"method": "r²SCAN", "program": "our DFT code", "energy_above_hull_meV_per_atom": 90, "magnetic_order": "none"}, "notes_on_the_results": {"notes": ["Within 1.5 eV of the Fermi level the density of states, per eV and atom and averaged over about 0.1 eV, is highest (0.56) at +0.90 eV. Within 1.5 eV of the Fermi level it is lowest (0.36) at −0.50 eV.", "The remaining notes are on the crystal's structure and ground state.", "Another structure of this formula, one from Alexandria in space group P-3m1, lies 51 meV per atom below the crystal."]}, "run_times": {"this_property": ["Our DFT code, r²SCAN single point with density of states, 2 runs (6 atoms, 300 k-points, 1,944-point k-mesh for the density of states): 36 to 83 s each on 4 vCPUs (Intel Xeon).", "Of these, the runs added for the analysis of the shells (methods run: r²SCAN) used 2.4 vCPU-minutes.", "Of these, the runs added for the analysis of the Fermi level (methods run: r²SCAN) used 5.5 vCPU-minutes.", "A calculation may also rest on runs that weren't added for it."]}}